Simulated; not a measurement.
{"formula": "Sr3In4", "space_group": "Immm", "property": "optical response and colour of a metal", "method": {"name": "r²SCAN", "program": "dft", "known_error": "In our tests on 21 metals, its reflectance near 633 nm missed the measured one by 4 percentage points in the median, but by 19 to 28 in copper, TiN and AuAl₂, and in an earlier test by 38 in VN."}, "notes": ["The spectrum is that of independent particles, without local fields or spin–orbit coupling. The free electrons' damping isn't calculated, but taken as 0.1 eV. The transitions between bands are smeared by 0.1 eV, and their lifetimes, which would smooth peaks and dips, are left out.", "A reflectance is a flat surface's at normal incidence, and the colour is that of its mirror reflection in daylight. They and ε are means over polarisations. The film is free-standing and has that mean ε, and the sunlight is AM1.5G. The sphere is far smaller than the wavelength, and a value for a range is a mean over photon energy.", "The lowest plasmon is taken as the first energy at which ε₁ rises through zero with an ε₂ under 2, or under 5 if that zero is sharp. The strongest peak of energy loss can lie far higher. Over 8 eV ε₁ often grazes zero, so the plasmon can be many eV wide, and another zero could have counted. Its energy hasn't been tested against measurement."], "structure": {"cell": {"a": 4.398, "b": 4.931, "c": 21.609}, "sites": [["Sr", "2a", 0, 0, 0], ["Sr", "4j", 0.5, 0, 0.3107], ["In", "4i", 0, 0, 0.4339], ["In", "4j", 0.5, 0, 0.142]], "relaxed_in": "r²SCAN", "starting_structure": "a guess, made by putting other elements into a known structure and scaling its cell"}, "values": {"unscreened_plasma_energy_of_free_electrons_eV": 3.89, "least_unscreened_plasma_energy_over_polarisations_eV": 1.85, "polarisation_of_plasmon_and_onset": "along a", "lowest_plasmon_eV": 10.45, "interband_onset_eV": null, "reflectance_percent": {"450 nm": 51, "550 nm": 60, "633 nm": 57, "650 nm": 57}, "permittivity_at_633_nm": {"ε1": -4.1, "ε2": 20}, "interband_ε2": {"0.5 eV": 15, "0.75 eV": 15, "1 eV": 14, "1.25 eV": 19, "1.5 eV": 21, "2 eV": 19, "3 eV": 8.4, "5 eV": 4.1}, "plasmonic_quality_−ε1/ε2_at_633_nm": 0.2, "colour_CIELAB": {"L*": 80, "a*": -1, "b*": 7, "C*": 7}, "sunlight_absorbed_by_an_opaque_piece_percent": 41, "daylight_through_a_10_nm_film_percent": 28, "width_of_hyperbolic_range_eV": 0.44, "absorption_of_a_small_sphere_in_water_um2_per_um3": {"400 to 700 nm": 26, "700 to 1350 nm": 6.0}, "mean_interband_ε2_from_800_to_2500_nm": 17}, "ground_state": {"method": "r²SCAN", "program": "dft", "energy_above_hull_meV_per_atom": 33, "magnetic_order": "none"}, "notes_on_the_results": {"notes": ["The free electrons' plasma energy is 3.89 eV (5.8 along a, 2.8 along b and 1.9 along c). The plasmon is given for light polarised along a, where the crystal conducts best. That polarisation's ε₁ first rises through zero at 4.09 eV, but with an ε₂ of 3.1 that is too damped to count as a plasmon. With such a loss a zero counts only if its width is under a fifth of its energy, and this one's width is 1.77 eV. The lowest zero that is sharp, or has little loss, is the plasmon at 10.45 eV.", "Up to 8 eV, the mean ε₂ of the transitions between bands has a local peak of 23 at 1.8 eV. For light polarised along a, the ε₂ of the transitions between bands is already over 1 at 0.3 eV, the lowest energy that is looked at, so no onset is given. A clear window, in which it stays under 1 just above the plasmon, is looked for only where the plasmon lies under 5 eV.", "At 633 nm, by axis, ε is −3.2 + 7.3i along a, 1.1 + 25i along b and −10 + 29i along c. Depending on the polarisation, it reflects 49% along a, 56% along b and 66% along c, a contrast of 17 points.", "The absorption of a small sphere of it in water has no strong, clear peak between 0.5 and 5 eV, but rises to 105 μm² per μm³ by 5 eV. The sphere's plasmon needs ε₁ near −3.5 and a small ε₂.", "From 0.70 eV to 1.14 eV the crystal is hyperbolic: ε₁ is negative for one polarisation and positive for another, and in both larger in size than ε₂. The loss matters least at 0.92 eV, where ε is −36 + 12i along a, 23 + 12i along b and 9.4 + 26i along c. Its lower end is set by the positive ε₁, and just beyond it ε is 11 + 11i along b. Its upper end is set by the positive ε₁, and just beyond it ε is 28 + 29i along b."]}, "run_times": {"this_property": ["r²SCAN single point with independent-particle optics (7 atoms, 240 k-points, 121 bands, k·p interpolation between the k-points): 85 s on 4 vCPUs (AMD EPYC)."]}}